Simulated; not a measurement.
{"formula": "TbCoH6", "space_group": "R-3m", "property": "Bader charges", "method": {"name": "r²SCAN, with Bader's analysis of the density", "program": "our DFT code", "known_error": "In our tests on ten compounds of lanthanides with 4f in the core, our DFT code's charge on the lanthanide was 0.03 to 0.08 e higher than VASP's, and no other element's differed by more."}, "notes": ["A Bader charge is not an oxidation state: in a salt it's usually smaller, and in an alloy it also counts how the atoms share the space.", "Our own script averages the atoms' charges, and gives any maximum of the density on a bond between two like atoms of a non-metal or metalloid to those atoms.", "The remaining notes are on the crystal's structure and ground state.", "Tb is calculated as trivalent, with its 4f electrons held in the core, so their moment and levels are left out. Its PAW file is pslibrary's, regenerated with an added f projector that was set by agreement with VASP.", "The gap in r²SCAN is typically 20 to 30% too narrow, by our tests."], "values": {"mean_charges_e": {"Tb": 2.04, "Co": 0.3, "H": -0.39}, "mean_basin_volumes_Å3": {"Tb": 15.1, "Co": 10.6, "H": 5.5}}, "structure": {"cell": {"a": 4.301, "c": 11.044}, "sites": [["Tb", "3a", 0, 0, 0], ["Co", "3b", 0, 0, 0.5], ["H", "18h", 0.165, 0.835, 0.2417]], "relaxed_in": "r²SCAN", "starting_structure": "a calculated one from the Alexandria database"}, "ground_state": {"method": "r²SCAN", "program": "our DFT code", "energy_above_hull_meV_per_atom": 0, "magnetic_order_without_4f_moments": "none"}, "run_times": {"this_property": ["Our DFT code, r²SCAN single point with Bader charges (8 atoms, 9×9×9 k-mesh): 10 s on 4 vCPUs (Intel Xeon)."]}}